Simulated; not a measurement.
{"formula": "AcScO2S", "space_group": "P4mm", "property": "band gap", "method": {"name": "HSE06, without phonons or spin–orbit coupling, but for the values that name the coupling", "program": "dft", "known_error": "In our tests on crystals other than halides to which it gave 4 to 6 eV, HSE06 missed 14 measured band gaps by 0.4 eV on average, nearly always too narrow, and 28 edges of absorption by as much, either way."}, "notes": ["The change that spin–orbit coupling makes to the gap is from HSE06 made self-consistent with it."], "values": {"band_gap_eV": 4.51, "gap_type": "indirect", "valence_top_at": "Z", "conduction_bottom_at": "M", "least_direct_gap_eV": 4.87, "least_direct_gap_at": "Γ", "band_gap_with_spin_orbit_eV": 4.35, "least_direct_gap_with_spin_orbit_eV": 4.72}, "structure": {"cell": {"a": 4.044, "c": 5.897}, "sites": [["Sc", "1a", 0, 0, 0], ["Ac", "1b", 0.5, 0.5, 0.3553], ["O", "2c", 0.5, 0, 0.1024], ["S", "1a", 0, 0, 0.5759]], "relaxed_in": "r²SCAN", "starting_structure": "a calculated one from the Alexandria database"}, "ground_state": {"method": "r²SCAN", "program": "dft", "energy_above_hull_meV_per_atom": 57, "band_gap_eV": 3.66, "band_gap_with_spin_orbit_eV": 3.52, "magnetic_order": "none"}, "run_times": {"this_property": ["HSE06 single point with band energies, 2 runs (5 atoms, bands at 1 k-point): 10 s (64 k-points) and 13 s (32 k-points) on 16 vCPUs (Intel Xeon).", "HSE06+SOC single point with band energies (5 atoms, 32 k-points, bands at 1 k-point): 1.8 min on 16 vCPUs (Intel Xeon).", "Together these used 35 vCPU-minutes."]}}